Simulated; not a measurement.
{"formula": "BaAgSb", "space_group": "I4_1md", "property": "electric field gradients and quadrupole couplings", "method": {"name": "r²SCAN+rVV10", "program": "dft", "known_error": "In our tests on 74 crystals, 83 quadrupole couplings of various elements lay typically 10% from the measured ones, and within 25% four times in five, though small ones can be far off."}, "notes": ["The gradients are for atoms at rest. Vzz is the tensor's principal value of largest size. A coupling is the size of eQVzz/h, for the isotope's tabulated quadrupole moment Q (Stone, IAEA, INDC(NDS)-0833, 2021).", "Spin–orbit coupling is left out, which can move the gradients at and beside Sb. In our tests it moved some heavy elements' by next to nothing, and Bi's in Bi₂Se₃ by over half."], "caution": "The crystal's structure or ground state is in some doubt; see the notes after the results.", "structure": {"cell": {"a": 4.76, "c": 16.672}, "sites": [["Ba", "4a", 0, 0, 0], ["Ag", "4a", 0, 0, 0.4163], ["Sb", "4a", 0, 0, 0.5827]], "relaxed_in": "r²SCAN+rVV10", "starting_structure": "a calculated one from the Alexandria database"}, "values": {"sites": {"Ba": {"Vzz_1e21_V_per_m2": -4.91, "asymmetry": 0.66, "isotope": "137Ba", "quadrupole_coupling_size_MHz": 28.0, "highest_NQR_line_MHz": 15.0}, "Ag": {"Vzz_1e21_V_per_m2": 19.4, "asymmetry": 0.01}, "Sb": {"Vzz_1e21_V_per_m2": -16.5, "asymmetry": 0.12, "Vzz_axis": "at right angles to c", "isotope": "121Sb", "quadrupole_coupling_size_MHz": 217, "highest_NQR_line_MHz": 64.8}}}, "ground_state": {"method": "r²SCAN+rVV10", "program": "dft", "energy_above_hull_meV_per_atom": 48, "magnetic_order": "none"}, "notes_on_the_results": {"notes": ["Among the atoms of Sb, Vzz lies along 2 different directions.", "By Löwdin's projections, Sb's p orbital along the axis of Vzz holds 1.43 electrons, and the two across it 1.31 each on average. These counts move charge from anions to cations, so they compare only between sites with like neighbours, and to about 0.03 electron. In our tests an imbalance of under 0.2 electron followed the gradient poorly.", "The remaining notes are on the crystal's structure and ground state.", "The crystal lies 48 meV per atom above another structure of this formula, one from the Materials Project in space group P6_3/mmc.", "In r²SCAN+rVV10, a gap as narrow as this crystal's is often half the real one, or less."]}, "run_times": {"this_property": ["r²SCAN+rVV10 single point with electric field gradients (6 atoms, 243 k-points): 32 s on 4 vCPUs (Intel Xeon).", "r²SCAN+rVV10 single point (6 atoms, 243 k-points): 33 s on 4 vCPUs (Intel Xeon).", "Together these used 4.3 vCPU-minutes."]}}